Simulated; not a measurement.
{"formula": "SrCa3Au2", "space_group": "Pmc2_1", "property": "optical response and colour of a metal", "method": {"name": "r²SCAN", "program": "dft", "known_error": "In our tests on 21 metals, its reflectance near 633 nm missed the measured one by 4 percentage points in the median, but by 19 to 28 in copper, TiN and AuAl₂, and in an earlier test by 38 in VN."}, "notes": ["The spectrum is that of independent particles, without local fields or spin–orbit coupling. The free electrons' damping isn't calculated, but taken as 0.1 eV. The transitions between bands are smeared by 0.1 eV, and their lifetimes, which would smooth peaks and dips, are left out.", "A reflectance is a flat surface's at normal incidence, and the colour is that of its mirror reflection in daylight. They and ε are means over polarisations. The film is free-standing and has that mean ε, and the sunlight is AM1.5G. The sphere is far smaller than the wavelength, and a value for a range is a mean over photon energy.", "r²SCAN puts the filled d bands of Au too high, so any transitions from them begin too low, in a true metal by some tenths of an eV.", "The lowest plasmon is taken as the first energy at which ε₁ rises through zero with an ε₂ under 2, or under 5 if that zero is sharp. The strongest peak of energy loss can lie far higher."], "values": {"unscreened_plasma_energy_of_free_electrons_eV": 2.73, "least_unscreened_plasma_energy_over_polarisations_eV": 2.5, "polarisation_of_plasmon_and_onset": "along a", "lowest_plasmon_eV": 3.49, "interband_onset_eV": null, "width_of_clear_window_above_plasmon_eV": 0.0, "reflectance_percent": {"450 nm": 65, "550 nm": 70, "633 nm": 69, "650 nm": 68}, "permittivity_at_633_nm": {"ε1": -11, "ε2": 12}, "interband_ε2": {"0.5 eV": 61, "0.75 eV": 34, "1 eV": 26, "1.25 eV": 24, "1.5 eV": 21, "2 eV": 11, "3 eV": 2.4, "5 eV": 5.0}, "plasmonic_quality_−ε1/ε2_at_633_nm": 0.95, "colour_CIELAB": {"L*": 87, "a*": -1, "b*": 3, "C*": 4}, "sunlight_absorbed_by_an_opaque_piece_percent": 34, "daylight_through_a_10_nm_film_percent": 44, "width_of_hyperbolic_range_eV": 0.0, "absorption_of_a_small_sphere_in_water_um2_per_um3": {"400 to 700 nm": 52, "700 to 1350 nm": 6.2}, "mean_interband_ε2_from_800_to_2500_nm": 30}, "structure": {"cell": {"a": 4.69, "b": 9.558, "c": 8.057}, "sites": [["Sr", "2a", 0, 0.0831, 0], ["Ca", "2a", 0, 0.324, 0.3779], ["Ca", "2b", 0.5, 0.1891, 0.6675], ["Ca", "2b", 0.5, 0.4224, 0.0491], ["Au", "2a", 0, 0.3747, 0.7612], ["Au", "2b", 0.5, 0.1301, 0.289]], "relaxed_in": "r²SCAN", "starting_structure": "a guess, made by putting other elements into another crystal's structure, and relaxing or resizing it with learned potentials"}, "ground_state": {"method": "r²SCAN", "program": "dft", "energy_above_hull_meV_per_atom": 11, "magnetic_order": "none"}, "notes_on_the_results": {"notes": ["The free electrons' plasma energy is 2.73 eV (3.1 along a, 2.6 along b and 2.5 along c). The plasmon is given for light polarised along a, where the crystal conducts best. With the transitions between bands, the lowest plasmon lies at 3.49 eV, where that polarisation's ε₁ rises through zero and ε₂, with the free electrons' part, is 1.3. By axis, the lowest plasmons are: 3.49 eV along a, 3.71 eV along b and 3.74 eV along c.", "Up to 8 eV, the mean ε₂ of the transitions between bands has a local peak of 5.1 at 5.1 eV. For light polarised along a, the ε₂ of the transitions between bands is already over 1 at 0.3 eV, the lowest energy that is looked at, so no onset is given. It is over 1 at the plasmon, so no clear window, in which it would stay under 1, opens there.", "At 633 nm, depending on the polarisation, it reflects 69% along a, 70% along b and 67% along c, a contrast of 3 points.", "Between 0.5 and 5 eV, a small sphere of it in water absorbs with its most prominent peak at 3.04 eV, where its cross-section for each volume is 124 μm² per μm³ and ε is −2.3 + 1.7i for the polarisation that absorbs most. The sphere's plasmon needs ε₁ near −3.5 and a small ε₂.", "From 5.51 eV to 6.07 eV, ε₁ is negative for one polarisation and positive for another, and that is the widest of several such stretches. But to count as hyperbolic it has to be larger in size than ε₂ in both, and no such range is 0.05 eV wide. Within that stretch it comes nearest at 5.76 eV, where ε is 0.26 + 4.2i along a, −0.86 + 4.0i along b and −0.23 + 4.0i along c."]}, "run_times": {"this_property": ["r²SCAN single point with independent-particle optics (12 atoms, 168 k-points, 84-point k-mesh for the optics, 218 bands, k·p interpolation between the k-points): 3.2 min on 4 vCPUs (AMD EPYC)."]}}